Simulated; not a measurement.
{"formula": "Y8Se3S4", "space_group": "C2/m", "property": "relaxed structure and formation energy", "method": {"name": "r²SCAN", "program": "dft", "known_error": "On compounds other than oxides and halides in our tests, it missed measured formation enthalpies by 0.06 eV per atom and volumes by 1.6% on average. Its competing phases and elements may have used any of our builds. Put on one zero, their energies agreed within 0.13 meV per atom in nine of ten, but about one magnetic run in fifty ended in another state."}, "notes": ["A learned potential took the relaxation's first steps, and DFT finished it. No distortion of lower symmetry was looked for, except any that an order of spins or orbitals brings, so the crystal may be unstable against one.", "The hull is built from a list of measured and predicted phases of these elements, in the same method. Most of those were relaxed by a learned potential and then loosely by DFT, which in a few left the potential's cell as it was.", "In our tests the cohesive energies of 22 transition metals missed by 0.4 eV per atom on average, and a compound carries its elements' errors in proportion.", "The states at the Fermi level are averaged over about 0.1 eV.", "A label such as Y1 counts that element's sites, in the structure's order.", "The formation energy is relative to hcp Y (ferromagnetic in r²SCAN, unlike the real metal; the moments lower that metal by about 40 meV per Y atom), trigonal Se and orthorhombic S₈.", "Our list of phases has no other structure of this formula, so none was compared."], "values": {"formation_energy_eV_per_atom": -1.998, "energy_above_hull_meV_per_atom": 27, "cohesive_energy_eV_per_atom": 5.49, "band_gap_eV": 0.0, "states_at_fermi_level_per_eV_per_atom": 0.41, "unenhanced_sommerfeld_coefficient_mJ_per_K2_per_mol_of_atoms": 0.98, "density_g_per_cm3": 5.07, "volume_Å3_per_atom": 23.52, "magnetic_order": "none", "dimensions_of_bonding": 3, "is_polar": false, "nearest_neighbours_Å": {"Y–S": 2.68, "Y–Se": 2.8}, "neighbours": {"Y1": "3 S (1 at 2.68 and 2 at 2.81 Å) and 3 Se (2 at 2.81 and 1 at 2.93 Å) [YS₃Se₃ octahedron]", "Y2": "3 S (1 at 2.74 and 2 at 2.80 Å) and 2 Se at 2.80 Å [YS₃Se₂ square pyramid]", "Y3": "2 S at 2.71 and 2.73 Å and 3 Se (2 at 2.81 and 1 at 2.90 Å) [YS₂Se₃ square pyramid]", "Y4": "4 S (1 at 2.72, 1 at 2.75 and 2 at 2.81 Å) and 1 Se at 2.89 Å [YS₄Se square pyramid]", "Se1": "6 Y (2 at 2.89, 2 at 2.90 and 2 at 2.93 Å)", "Se2": "6 Y (2 at 2.80 and 4 at 2.81 Å)", "S1": "6 Y (2 at 2.68, 2 at 2.71 and 2 at 2.72 Å)", "S2": "6 Y (2 at 2.73, 2 at 2.74 and 2 at 2.75 Å)", "S3": "6 Y (2 at 2.80 and 4 at 2.81 Å)"}, "shortest_distances_of_other_pairs_Å": {"Y–Y": 3.74}, "lowest_mixture_of_other_formulas": [{"formula": "Y2SeS", "space_group": "R-3m", "share_of_atoms": 0.533, "formation_energy_eV_per_atom": -2.153, "structure_is_from": "Alexandria"}, {"formula": "Y4SeS2", "space_group": "R-3m", "share_of_atoms": 0.467, "formation_energy_eV_per_atom": -1.881, "structure_is_from": "Alexandria"}], "energy_above_that_mixture_meV_per_atom": 27}, "structure": {"cell": {"a": 11.21, "b": 11.224, "c": 7.911, "beta": 134.87}, "sites": [["Y", "4g", 0, 0.2611, 0], ["Y", "4h", 0, 0.2437, 0.5], ["Y", "4i", 0.2521, 0, 0.5171], ["Y", "4i", 0.2527, 0, 0.99], ["Se", "2a", 0, 0, 0], ["Se", "4f", 0.25, 0.25, 0.5], ["S", "2b", 0, 0.5, 0], ["S", "2c", 0, 0, 0.5], ["S", "4e", 0.25, 0.25, 0]], "relaxed_in": "r²SCAN", "before_relaxation": {"source": "a calculated one from the Alexandria database", "space_group": "C2/m", "cell": {"a": 11.247, "b": 11.262, "c": 7.939, "beta": 134.87}, "sites": [["Y", "4g", 0, 0.261, 0], ["Y", "4h", 0, 0.2429, 0.5], ["Y", "4i", 0.2513, 0, 0.5171], ["Y", "4i", 0.2516, 0, 0.9878], ["Se", "2a", 0, 0, 0], ["Se", "4f", 0.25, 0.25, 0.5], ["S", "2b", 0, 0.5, 0], ["S", "2c", 0, 0, 0.5], ["S", "4e", 0.25, 0.25, 0]]}}, "notes_on_the_results": {"notes": ["Through its 1 to 3 Se and 2 to 4 S, each Y shares edges with 8 to 12 Y, and corners with 6 to 9 Y (Y–S/Se–Y 92 to 180°).", "No lower state came from starting with parallel spins."]}, "run_times": {"relaxation_and_ground_state": ["The learned potential PET-MAD, first guess at the structure, which DFT may not use (15 atoms): 10 s on 4 vCPUs (AMD EPYC).", "r²SCAN single point (15 atoms, 3×3×3 k-mesh, spin-polarised): 27 s on 4 vCPUs (AMD EPYC).", "r²SCAN single point, 4 runs (15 atoms): from 8 s (5×5×5 k-mesh, light settings) to 16 s (5×5×5 k-mesh, spin-polarised, light settings) on 16 vCPUs (AMD EPYC), summing to 54 s.", "r²SCAN relaxation (15 atoms, 5×5×5 k-mesh, 6 steps): 18 s on 16 vCPUs (AMD EPYC).", "r²SCAN single point with band energies (15 atoms, 5×5×5 k-mesh, bands at 168 k-points): 19 s on 16 vCPUs (AMD EPYC).", "Together these used 27 vCPU-minutes."]}}